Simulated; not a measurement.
{"formula": "CdZnTe2", "space_group": "P-4m2", "property": "point defect", "of": {"defect": "V on Zn's site"}, "method": {"name": "r²SCAN+rVV10 supercell at one k-point, searched from several starting structures in PBEsol, corrected for its size, and set against HSE06's band edges", "program": "VASP 6.6.1, with our DFT code for the band edges and the permittivity, and pydefect 0.10.1 for the correction", "known_error": "Twenty-nine levels of Ti to Cu, nearly all in tetrahedral semiconductors, were 0.2 eV from measured ones on average, but both in gaps of over 3.5 eV were 0.8 too high; formation energies were 0.5 eV off for Schottky and Frenkel pairs, nearly all in halides, and a like calculation of neutral oxygen vacancies was 0.8 eV off."}, "notes": ["Charges from +3 to −3 were calculated, in a supercell of 48 atoms whose images lie 11.8 Å apart. There, at one mean-value k-point, away from Γ, VASP relaxed 34 defect structures with PBEsol, and then, with r²SCAN+rVV10, the best at each charge that the defect held. A relaxation stops, often at its first step in the second functional, once it is predicted to gain under 4 meV more in the first or 8 meV in the second, and that gain is counted. One that runs out of steps may have up to 50 meV left. The size correction (after Kumagai and Oba) uses a static permittivity of 10.4 to 10.6 by axis.", "Where V has a partly filled d or f shell, its levels are less sure, since r²SCAN misplaces such a shell.", "Only the nearest neighbours are listed, so longer bonds may be left out.", "The remaining notes are on the crystal's structure and ground state.", "The gap in r²SCAN+rVV10 is typically 20 to 30% too narrow, by our tests.", "With spin–orbit coupling a gap in r²SCAN+rVV10 is usually too narrow, so it needn't be nearer the real one than the gap without."], "caution": "Some of these results are doubtful; see the notes after them.", "values": {"host_band_gap_eV": 1.82, "stable_charges": [1, 0], "transition_levels": [{"charges": "+1/0", "above_valence_band_eV": 0.75, "below_conduction_band_eV": 1.07}], "formation_energy_with_fermi_level_at_valence_band_top_eV": {"+2": 0.64, "+1": 0.28, "0": 1.03, "-1": 3.14}, "formation_energy_with_fermi_level_in_mid_gap_eV": 1.03, "growth_for_these_energies": {"favours_the_defect": "most", "chemical_potentials_from_elements_at_0_K_eV": {"V": -0.9, "Zn": -0.7}, "in_equilibrium_with": ["the phases into which the crystal would decompose, in its place", "solid CdTe from the Materials Project", "solid VTe from the Materials Project"]}, "unpaired_electrons": {"+1": 2, "0": 3}, "capture_of_a_carrier": {"charge_before": 1, "captures": "electron", "zero_phonon_line_eV": 1.07, "relaxation_energy_eV": 0.26, "mean_phonon_energy_meV": 15, "huang_rhys_factor": 17.7, "classical_barrier_to_nonradiative_capture_eV": 0.62, "emission_peak_if_radiative_eV": 0.81, "emission_width_at_300_K_eV": 0.28}}, "structure": {"cell": {"a": 4.436, "c": 6.346}, "sites": [["Cd", "1a", 0, 0, 0], ["Zn", "1c", 0.5, 0.5, 0.5], ["Te", "2g", 0, 0.5, 0.2705]], "relaxed_in": "r²SCAN+rVV10", "starting_structure": "an ordered model of a disordered alloy, made by putting other elements into a structure from the Materials Project or the Crystallography Open Database and relaxing it with the learned potential PET-OMat"}, "ground_state": {"method": "r²SCAN+rVV10", "program": "our DFT code", "energy_above_hull_meV_per_atom": 12, "magnetic_order": "none"}, "notes_on_the_results": {"notes": ["Aligned by the mean electrostatic potential, HSE06's valence-band top lies 0.24 eV below r²SCAN+rVV10's, and its conduction-band bottom 0.21 eV above r²SCAN+rVV10's, whose gap is 1.37 eV with the supercell's settings. These values leave out spin–orbit coupling, which narrows the ground state's gap by 0.27 eV. Unless it is said below, a deep level stays put while those edges move, so its depth changes by that edge's shift.", "No negative state was found to be stable in the gap (though the crossing (0/−1) lies only 0.29 eV inside the conduction band).", "At a charge of +1, with two unpaired electrons and 88% of the atoms' spin on one V, it has 4 Te at 2.67 Å, where Zn had 4 Te at 2.65 Å. At a charge of 0, with three unpaired electrons and 93% of the atoms' spin on one V, it has 4 Te at 2.72 to 2.75 Å, where Zn had 4 Te at 2.65 Å.", "These energies put the crystal 12 meV per atom above its competing phases of other formulas, which is within the functional's error, so it is taken as level with them, which narrows the chemical potentials' range or fixes them.", "At a charge of +1 the defect can capture an electron from the conduction-band bottom, which frees 1.07 eV. The atoms then move, by 4.8 amu^½ Å in mass-weighted distance, and give 0.26 eV to phonons, so the emission peaks at 0.81 eV. Of that relaxation, 0.06 eV is the correction for the cell's size, mostly for the ions' polarisation beyond it. The motion and its forces are only those within the cell. By the forces that set off that motion, the phonons' mean energy is 15 meV, and so the Huang–Rhys factor is 18. That makes the band 0.15 eV wide at half its height in the cold, and 0.28 eV at 300 K. The two states' parabolas cross 0.62 eV up, which is the classical barrier to capture without light. Any error in HSE06's gap passes into these energies. Stiff modes rule the phonons' mean energy, so the Huang–Rhys factor is a lower bound. This isn't the light of a transition within V's own d or f shells, which wasn't calculated. In our tests in GaN, this method's emission peaks were 0.15 to 0.9 eV too low.", "With the Fermi level at the valence-band top, the formation energy is 1.58 eV at a charge of +3, 5.96 eV at −2 and 10.74 eV at −3. By these runs those charges are never stable, and in a larger cell the defect may not keep them.", "The remaining notes are on the crystal's structure and ground state.", "Another structure of this formula, one from the Materials Project in space group I-42d, lies 8 meV per atom below the crystal."]}, "run_times": {"this_property": ["Our DFT code, r²SCAN single point, 2 runs (4 atoms): 5 s (72 k-points) and 7 s (294 k-points) on 4 vCPUs (AMD EPYC).", "Our DFT code, r²SCAN single point with band energies, 3 runs (4 atoms): from 4 s (72 k-points, bands at 13 k-points) to 10 s (72 k-points, bands at 66 k-points) on 4 vCPUs (AMD EPYC), summing to 18 s.", "Our DFT code, HSE06 single point with band energies (4 atoms, 108 k-points, bands at 2 k-points): 22 s on 16 vCPUs (Intel Xeon).", "Our DFT code, r²SCAN DFPT Γ-point phonons, permittivity and Born charges with their ground state (4 atoms, 245 k-points, 700-point k-mesh for the density and further k-points of its own for the field's response): 1.8 min on 4 vCPUs (Intel Xeon Platinum 8375C).", "pydefect, finite-size charge corrections, 37 runs: 1 to 3 s each on 4 vCPUs, summing to 70 s.", "Its runs, timed or not, include those on the perfect crystal, and any on an element, but not those behind its hull of competing phases."]}}